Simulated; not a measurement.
{"formula": "SrNiN", "space_group": "Pnma", "property": "magnetic moments under pressure", "method": {"name": "r²SCAN, from cells of slightly less and more volume with the shape and atoms relaxed, at 0 K", "program": "dft", "known_error": "In our tests of r²SCAN on three strongly magnetic metals, the net moment's fall with pressure was within 12% of the measured one in two of them, but three times too small in YFe₂, and in 29 crystals whose d ln m/d ln V was 1 or more, another meta-GGA found no magnetic order in half, and typically differed by a factor of two in the rest."}, "notes": ["The remaining notes are on the crystal's structure and ground state.", "r²SCAN can give a metal moments that are too large, or that the real one lacks, and can choose the wrong order."], "caution": "The crystal's structure or ground state is in some doubt; see the notes after the results.", "structure": {"cell": {"a": 9.071, "b": 13.212, "c": 5.215}, "sites": [["Sr", "4c", 0.0082, 0.25, 0.0059], ["Sr", "8d", 0.1676, 0.5867, 0.5227], ["Ni", "4a", 0, 0, 0], ["Ni", "8d", 0.1602, 0.1606, 0.5356], ["N", "4c", 0.2401, 0.25, 0.3086], ["N", "8d", 0.0801, 0.0776, 0.7647]], "relaxed_in": "r²SCAN", "starting_structure": "a calculated one from the Materials Project"}, "values": {"log_moment_slope_with_log_volume": 0.68, "hydrostatic_bulk_modulus_GPa": 75.4}, "ground_state": {"method": "r²SCAN", "program": "dft", "energy_above_hull_meV_per_atom": 0, "magnetic_order": "ferrimagnetic", "kind_of_order_is_decided_in_this_method": false}, "notes_on_the_results": {"notes": ["With 2% less and more volume (steps of 0.02 in ln V), and the shape and atoms relaxed, in the same magnetic order, the pressure changes by +1.58 and −1.43 GPa, which is a bulk modulus of 75.4 GPa. Each 1% of volume changes a by 0.34%, b by 0.34% and c by 0.32%.", "The integral of the spin density's size, which is 0.29 μB per atom, changes by −1.42% when squeezed and by +1.32% when stretched, so d ln m/d ln V is 0.68. The net moment changes by −0.001 and +0.001 μB per formula unit.", "The remaining notes are on the crystal's structure and ground state.", "The magnetic order is undecided, since the lowest states are too close to rank with confidence.", "In its magnetic order, a distortion shifts atoms by up to 0.02 Å, which is averaged out in the structure that is given.", "The ground state's bands, in r²SCAN, touch or overlap only slightly, and that functional can close a real gap."]}, "run_times": {"this_property": ["r²SCAN relaxation in a fixed cell, 6 runs (36 atoms, 144 k-points, spin-polarised): from 3.9 min (2 steps) to 7.0 min (5 steps) on 16 vCPUs (AMD EPYC), summing to 34 min."]}}